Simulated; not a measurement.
{"material": "amorphous Si₀.₉Mg₀.₁O₁.₉ on 4H-SiC", "family": "amorphous insulators on GaN and silicon carbide", "design": {"channel": "4H-SiC", "host": "Si", "guest": "Mg", "share": 0.1, "nitrogen": 0}, "what": "band alignment of amorphous Si₀.₉Mg₀.₁O₁.₉ on 4H-SiC(0001)", "method": "The line-up is the mean of 10 stacks in r²SCAN, and the insulator's edges are the median of 6 vibrating cells in dielectric-dependent PBE0. All were quenched with the learned potential PET-MAD. The channel's edges are HSE06's, with spin–orbit coupling. The code is our DFT code, but for the channel's lattice and spin–orbit shift and the permittivity, which are VASP's. The interfaces are abrupt, with no interlayer. A stack has a gap if r²SCAN gives it over 0.3 eV at its one k-point. The others are averaged in, and the barriers are unsound if they are the majority. The optical permittivity is from r²SCAN in VASP.", "check_against_measurements": {"summary": "Barriers for holes were compared with 18 photoemission values from three groups, mostly of simple oxides on GaN. A change of insulator within one group's values was 0.63 eV off, against 1.03 eV for predicting no change, but among the metal oxides alone it was hardly better than predicting no change. Barriers for electrons failed the same check (1.6 eV off, no better than no change), and oxynitrides, the interface's own dipole and the other properties are unchecked.", "properties": {"barrier for holes": {"bar": "missed, with an error in a change of 0.63 eV, where 0.5 was allowed and predicting no change gives 1.03", "least_change_taken_as_resolved": "0.65 eV"}}, "failed": {"barrier for electrons": "an error in a change of 1.63 eV, against a bar of 0.50 and 1.60 for predicting no change"}}, "known_limit": "Against 12 measured cases on GaN and SiC, ten of this method's conduction edges were within about 0.8 eV, as often high as low. MgO's was about 3 eV too low, and that of an oxide of Al and Ti 1.5 eV too high. So a change in the barrier for electrons between insulators was no better than predicting none.", "caveats": ["By our own rule, a cell is partly crystallised if its cations' strongest Bragg peak is over half a perfect crystal's. Glassy ones have 0.15 to 0.4 of it, and some lie between.", "The hybrid's gaps of these glasses can miss those of real films by about 2 eV either way. Silica's is 9.9 eV against a measured 8.9 (Afanas'ev and Stesmans, 2000), and MgO's barriers on GaN are 2.3 eV for holes and 0.1 for electrons, against a measured 1.2 and 2.8 (Supardan and colleagues, 2019)."], "against_photoemission": "This very pair wasn't compared. In the check's SiO₂ on 4H-SiC, the insulator's conduction edge over the channel's valence edge is 0.13 eV above one group's measured value, and the barrier for holes is 0.88 eV above one group's measured value. This design may miss by another amount.", "percent_of_stacks_with_a_gap": 90.0, "channel_gap_ev": 3.137, "values": {"electron_barrier_ev": 2.948, "hole_barrier_ev": 2.784, "insulator_gap_ev": 8.869, "density_g_cm3": 2.335, "optical_permittivity": 2.215}, "standard_errors_of_sampling": {"electron_barrier_ev": 0.21, "hole_barrier_ev": 0.254, "insulator_gap_ev": 0.204, "density_g_cm3": 0.037, "optical_permittivity": 0.021}, "partly_crystallised_but_counted_with_the_rest": {"stacks": "0 of 10", "cells_of_the_glass": "0 of 6"}, "definitions": "The barrier for holes is the channel's valence edge less the insulator's, and that for electrons is the insulator's conduction edge less the channel's. By our own rule, the glass's valence edge passes over one filled level for every 20 anions, which in oxides usually puts it 0.2 to 0.7 eV under the highest, and with nitrogen can put it further. Its conduction edge passes over up to as many empty levels that are spread over fewer than ten atoms.", "run_times": ["r²SCAN and HSE06 on the channel's crystal in our DFT code (8 atoms): 8 s on 16 vCPUs (Intel Xeon).", "melt, quench and vibrations of the glass with PET-MAD, 6 runs (116 atoms): 1,085 to 1,237 s each on 4 vCPUs (Intel Xeon).", "r²SCAN relaxation of the glass in our DFT code, 6 runs (116 atoms): 180 to 485 s each on 16 vCPUs (AMD EPYC, Intel Xeon).", "levels of the glass in our DFT code, once with HSE06 and twice with dielectric-dependent PBE0, 6 runs (116 atoms): 208 to 313 s each on 16 vCPUs (AMD EPYC).", "melt and quench of the insulator on the channel with PET-MAD, 10 runs (290 atoms): 781 to 7,022 s each on 16 vCPUs (AMD EPYC, Intel Xeon).", "r²SCAN relaxation of the stack in our DFT code, 10 runs (386 atoms): 155 to 644 s each on 16 vCPUs (AMD EPYC, Intel Xeon)."]}